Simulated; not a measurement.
{"formula": "ScVRh2Sb2", "space_group": "Pmn2_1", "property": "spin–orbit splittings at the band edges", "method": {"name": "r²SCAN with spin–orbit coupling", "program": "dft", "known_error": "In our tests on 11 semiconductors with no atom heavier than tellurium, r²SCAN's split-off energies were typically 5% under the measured ones (in Carrier and Wei, arXiv:cond-mat/0403409), while its gaps are usually too narrow, and its spin splittings have had only one test against measurement (Sakano et al., arXiv:1205.3005)."}, "notes": ["The bands, and so the gap, were made self-consistent with spin–orbit coupling, with no atom moved.", "Coordinates of k are in the reciprocal axes of the conventional cell."], "caution": "Some of these results are doubtful; see the notes after them.", "values": {"r²SCAN_gap_without_the_coupling_eV": 0.37, "r²SCAN_gap_with_the_coupling_eV": 0.35, "valence_top_at": "Γ", "conduction_bottom_at": "near k = (0.46, 0, 0)", "valence_spin_splitting_meV": 0, "valence_spin_splitting_coefficient_α_eV_Å": 0.14, "conduction_spin_splitting_meV": 17}, "structure": {"cell": {"a": 4.366, "b": 8.651, "c": 6.133}, "sites": [["Sc", "2a", 0, 0.125, 0], ["V", "2a", 0, 0.6221, 0.0225], ["Rh", "2a", 0, 0.3892, 0.2792], ["Rh", "2a", 0, 0.8536, 0.2402], ["Sb", "2a", 0, 0.1232, 0.4958], ["Sb", "2a", 0, 0.627, 0.5325]], "relaxed_in": "r²SCAN", "starting_structure": "a calculated one from the Open Quantum Materials Database"}, "ground_state": {"method": "r²SCAN", "program": "dft", "energy_above_hull_meV_per_atom": 0, "magnetic_order": "none"}, "notes_on_the_results": {"notes": ["r²SCAN's gap with the coupling, 0.35 eV, is well under HSE06's with spin–orbit coupling, 0.81, which can make the spin splittings many times too large.", "Without the coupling, neither edge is a threefold level that lies clear of the other bands, so no split-off energy is given.", "Spins at the valence edge: the band's two branches lie within 1 meV of each other. Near Γ they part by 2αk, with a linear coefficient α of 0.14 eV Å along [1 0 0] and next to nothing across it. The spins keep mostly to one axis, along [0 1 0]. Their component along it makes up 100% of their squared length, with each direction of k weighted by its splitting squared. Rashba's pattern makes up 46% of the spins' squared length, with the same weights.", "Spins at the conduction edge: the band's two branches lie 17 meV apart. The edge lies 0.060 Å⁻¹ from the zone-boundary point k = (0.5, 0, 0), where time reversal makes them meet, and 18 meV lower than the band there. That is more than the splitting, so the edge has been moved by something else, and no linear coefficient describes it.", "The remaining notes are on the crystal's structure and ground state.", "In r²SCAN, a gap as narrow as this crystal's is often half the real one, or less."]}, "run_times": {"this_property": ["r²SCAN+SOC single point with band energies (12 atoms, 72 k-points, with a search for the band edges over many further k-points): 52 s on 16 vCPUs (AMD EPYC)."]}}